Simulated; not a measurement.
{"formula": "Nb3Al", "space_group": "Pm-3n", "property": "relaxed structure and ground state", "method": {"name": "SCAN", "program": "VASP 6.6.1", "in_general": "The crystal is relaxed with density functional theory in VASP, a plane-wave PAW code, using SCAN, a meta-GGA functional, with spin. DFT starts from a learned potential's guess (PET-MAD or PET-OMat) where that lies near the starting structure, and from the starting structure too where the guess goes far. A few collinear magnetic orders are tried wherever a moment survives, and the relaxation keeps the starting symmetry unless such an order lowers it. All this is at 0 K, for perfectly ordered crystals, without zero-point energy, spin–orbit coupling, a Hubbard U or long-range dispersion forces. VASP gives the energies, forces and stresses, and our own optimiser moves the atoms and the cell, with the stress corrected for the finite cutoff."}, "notes": ["This is the lowest state found from seven collinear starts."], "caution": "Some of these results are doubtful; see the notes after them.", "values": {"volume_Å3_per_atom": 17.31, "density_g_per_cm3": 7.33, "formation_energy_eV_per_atom": -0.219, "band_gap_eV": 0.0, "magnetic_order": "ferromagnetic", "net_spin_moment_μB_per_formula_unit": 0.16, "largest_atomic_spin_moment_μB": 0.03}, "structure": {"cell": {"a": 5.173}, "sites": [["Nb", "6c", 0.25, 0, 0.5], ["Al", "2a", 0, 0, 0]], "relaxed_in": "SCAN", "starting_structure": "a calculated one from the Materials Project", "before_relaxation": {"space_group": "Pm-3n", "cell": {"a": 5.207}, "sites": [["Nb", "6c", 0.25, 0, 0.5], ["Al", "2a", 0, 0, 0]]}}, "notes_on_the_results": {"notes": ["Relaxed Nb₃Al: space group Pm-3n, 8 atoms in the primitive cell, 17.31 Å³ per atom, 7.33 g/cm³", "Neighbours: Nb has 10 Nb (2 at 2.59 and 8 at 3.17 Å) and 4 Al at 2.89 Å. Al has 12 Nb at 2.89 Å [icosahedron].", "Formation energy: −0.219 eV per atom, from bcc Nb (space group Im-3m) and fcc Al (space group Fm-3m).", "Magnetism: ferromagnetic, with a net moment of 0.16 μB per formula unit (μ₀M = 0.026 T). The moments within atomic spheres, whose radii are about 0.4 of each atom's shortest bond and so grow with it, are Nb 0.03 μB. DFT often gives a metal weak moments that the real one lacks, so these may not be real.", "Band gap (SCAN): none, so it is a metal. The density of states at the Fermi level, averaged over about 0.1 eV, is 1.61 per eV per atom. Its spin polarisation is 6%, in favour of the majority spin."]}, "run_times": {"this_calculation": ["VASP, SCAN single point, 8 runs: from 2.4 min (8 atoms, 256 k-points, light settings) to 73 min (16 atoms, 128 k-points, spin-polarised, light settings) on 4 vCPUs, summing to 2.3 h.", "VASP, SCAN single point, 2 runs (16 atoms, 128 k-points, spin-polarised, light settings): 16 to 22 min each on 16 vCPUs (AMD EPYC).", "The learned potential PET-OMat, finite-difference Hessian to precondition DFT's relaxation, 2 runs (8 atoms): 8 s each on 4 vCPUs (AMD EPYC).", "VASP, SCAN relaxation, 2 runs (8 atoms, 128 k-points, spin-polarised, 3 steps): 16 to 21 min each on 16 vCPUs (AMD EPYC).", "VASP, SCAN single point with band energies (8 atoms, 500 k-points, bands at 48 k-points, spin-polarised): 6.5 min on 16 vCPUs (AMD EPYC).", "Together these used 31 vCPU-hours."]}}